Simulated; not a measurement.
{"formula": "SrCu2Ga", "space_group": "Pmmn", "property": "relaxed structure and formation energy", "method": {"name": "r²SCAN", "program": "dft", "known_error": "On alloys and other crystals with few anions or none in our tests, it missed measured formation enthalpies by 0.05 eV per atom and volumes by 1.5% on average. Its competing phases and elements may have used any of our builds. Put on one zero, their energies agreed within 0.13 meV per atom in nine of ten, but about one magnetic run in fifty ended in another state."}, "notes": ["A learned potential took the relaxation's first steps, and DFT finished it. No distortion of lower symmetry was looked for, except any that an order of spins or orbitals brings, so the crystal may be unstable against one.", "The hull is built from a list of measured and predicted phases of these elements, in the same method. Most of those were relaxed by a learned potential and then loosely by DFT, which in a few left the potential's cell as it was.", "In our tests the cohesive energies of 22 transition metals missed by 0.4 eV per atom on average, and a compound carries its elements' errors in proportion.", "The states at the Fermi level are averaged over about 0.1 eV.", "The formation energy is relative to fcc Sr (ferromagnetic in r²SCAN, unlike the real metal; the moments lower that metal by about 8 meV per Sr atom), fcc Cu and α-Ga."], "values": {"formation_energy_eV_per_atom": -0.262, "energy_above_hull_meV_per_atom": 16, "cohesive_energy_eV_per_atom": 3.37, "band_gap_eV": 0.0, "states_at_fermi_level_per_eV_per_atom": 0.46, "unenhanced_sommerfeld_coefficient_mJ_per_K2_per_mol_of_atoms": 1.07, "density_g_per_cm3": 5.73, "volume_Å3_per_atom": 20.6, "magnetic_order": "none", "dimensions_of_bonding": 3, "is_polar": false, "nearest_neighbours_Å": {"Cu–Ga": 2.49, "Sr–Cu": 3.07}, "neighbours": {"Sr": "8 Cu (2 at 3.07, 2 at 3.29 and 4 at 3.42 Å) and 4 Ga (2 at 3.45 and 2 at 3.61 Å)", "Cu": "3 Ga at 2.49 Å, 3 Cu (2 at 2.51 and 1 at 2.53 Å) and 4 Sr (1 at 3.07, 1 at 3.29 and 2 at 3.42 Å)", "Ga": "6 Cu at 2.49 Å and 4 Sr (2 at 3.45 and 2 at 3.61 Å)"}, "lowest_mixture_of_other_formulas": [{"formula": "SrCu13", "space_group": "Fm-3c", "share_of_atoms": 0.538, "formation_energy_eV_per_atom": -0.031, "structure_is_by_analogy": true}, {"formula": "Sr8Ga7", "space_group": "P2_13", "share_of_atoms": 0.288, "formation_energy_eV_per_atom": -0.481, "structure_is_from": "the Materials Project"}, {"formula": "SrGa2", "space_group": "P6/mmm", "share_of_atoms": 0.173, "formation_energy_eV_per_atom": -0.602, "structure_is_from": "the Materials Project"}], "energy_above_that_mixture_meV_per_atom": -2}, "measured": ["Measured on SrGaCu2 (R-3m): volume 20.96 Å³/atom (diffraction)."], "structure": {"origin_choice": 2, "cell": {"a": 4.243, "b": 6.664, "c": 5.828}, "sites": [["Sr", "2a", 0.25, 0.25, 0.1137], ["Cu", "4e", 0.25, 0.0599, 0.5927], ["Ga", "2b", 0.25, 0.75, 0.3525]], "relaxed_in": "r²SCAN", "before_relaxation": {"source": "a calculated one from the Alexandria database", "space_group": "Pmmn", "origin_choice": 2, "cell": {"a": 4.326, "b": 6.674, "c": 5.84}, "sites": [["Sr", "2a", 0.25, 0.25, 0.1173], ["Cu", "4e", 0.25, 0.0572, 0.5987], ["Ga", "2b", 0.25, 0.75, 0.3476]]}}, "notes_on_the_results": {"notes": ["The crystal lies 16 meV per atom above another structure of this formula, a measured one (COD 1524375) in space group R-3m. That structure has a formation energy of −0.279 eV per atom and 20.8 Å³ per atom, and is listed with 4 atoms in its primitive cell. On its own mesh of k-points, that structure's gap is zero in r²SCAN.", "No lower state came from starting with parallel spins."]}, "run_times": {"relaxation_and_ground_state": ["The learned potential PET-MAD, first guess at the structure, which DFT may not use (8 atoms): 11 s on 4 vCPUs (AMD EPYC).", "r²SCAN single point, 5 runs (8 atoms): from 8 s (200 k-points, light settings) to 17 s (540 k-points) on 4 vCPUs (AMD EPYC), summing to 60 s.", "r²SCAN relaxation, 2 runs (8 atoms): 10 s (240 k-points, 5 steps) and 15 s (540 k-points, 4 steps) on 16 vCPUs (AMD EPYC).", "r²SCAN single point with band energies (8 atoms, 280 k-points, bands at 246 k-points): 9 s on 16 vCPUs (AMD EPYC).", "Together these used 14 vCPU-minutes."]}}